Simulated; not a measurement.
{"formula": "TaTe2", "space_group": "Fmm2", "property": "magnetic ground state among collinear orders", "method": {"name": "r²SCAN+rVV10", "program": "dft", "known_error": "On metals with no moment on V to Ni or in an f shell in our tests, it told rightly whether a magnet has a net moment or is an antiferromagnet in 4 of 7, gave moments to 7 of 18 that have no magnetic order, and made weak magnets' moments several times too large. Its competing phases and elements may have used any of our builds. Put on one zero, their energies agreed within 0.13 meV per atom in nine of ten, but about one magnetic run in fifty ended in another state."}, "notes": ["The moments are spins alone, and a site's is that within a sphere whose radius is about 0.4 of its atom's shortest bond.", "The values with spin–orbit coupling rest on a further run, with no atom moved and the spins started along c. All the others leave it out.", "The magnetic orders were compared without spin–orbit coupling, which is strong on Ta, and can change which is lowest.", "r²SCAN+rVV10 can give a metal moments that are too large, or that the real one lacks, and can choose the wrong order."], "caution": "Some of these results are doubtful; see the notes after them.", "values": {"magnetic_order": "antiferromagnetic", "kind_of_order_is_decided_in_this_method": true, "net_moment_μB_per_formula_unit": 0.0, "site_moments_μB": {"Ta": [0.46, -0.46, 0.14, -0.14]}, "with_spin_orbit": {"sizes_of_spin_moments_μB": {"Ta": {"from": 0.12, "to": 0.42}}}, "without_it_on_the_same_k_points": {"sizes_of_spin_moments_μB": {"Ta": {"from": 0.14, "to": 0.46}}}, "list_of_orders": [{"order": "the ground state's order (spins opposed in all of the Ta–Ta pairs at 6.36 Å, half at 7.36 Å and none at 7.40 Å)", "energy_meV_per_magnetic_atom": -9.7}, {"order": "spins opposed in 1/4 of the Ta–Ta pairs at 3.68 Å, half at 6.36 Å, 3/4 at 6.40 Å, 5/8 at 7.36 Å and all at 7.40 Å", "energy_meV_per_magnetic_atom": -8.9}, {"order": "parallel spins (0.4 μB on Ta)", "energy_meV_per_magnetic_atom": 0}, {"order": "spins opposed in none of the Ta–Ta pairs at 3.68 Å, none at 6.36 Å, none at 6.40 Å, half at 7.36 Å and none at 7.40 Å (0.4 μB on Ta)", "energy_meV_per_magnetic_atom": 0.4}]}, "structure": {"cell": {"a": 3.708, "b": 14.279, "c": 6.348}, "sites": [["Ta", "4a", 0, 0, 0], ["Te", "8c", 0, 0.1273, 0.3341]], "relaxed_in": "r²SCAN+rVV10", "starting_structure": "a calculated one from the Alexandria database"}, "ground_state": {"method": "r²SCAN+rVV10", "program": "dft", "energy_above_hull_meV_per_atom": 29}, "notes_on_the_results": {"notes": ["By their coarse meshes of k-points, the list's energies can be several meV off.", "The crystal lies 29 meV per atom above another structure of this formula, one from the Materials Project in space group C2/m.", "Spins are parallel out to 3.71 Å, and opposed in all of the Ta–Ta pairs at 6.35 Å and in all at 7.35 Å. The spins form alternating (001) layers, 6.3 Å apart.", "This is the lowest state found from nine collinear starts. The list's distances and energies, per magnetic atom, are from rougher runs with fewer k-points, on the structure relaxed from parallel spins. With the two compared states relaxed and with the full k-points, this state lies 11.9 meV per magnetic atom below parallel spins. The list leaves out the state without moments, which lies at +56. The atoms that count as magnetic here are half of the Ta.", "The ground state's bands, in r²SCAN+rVV10, touch or overlap only slightly, and that functional can close a real gap.", "Spin–orbit coupling takes the ground state's density of states at the Fermi level from 0.12 to 0.30 per eV per atom."]}}